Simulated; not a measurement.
{"formula": "InTc3O12", "space_group": "R3c", "property": "electric field gradients and quadrupole couplings", "method": {"name": "r²SCAN", "program": "dft", "known_error": "In our tests on 74 crystals, 83 quadrupole couplings of various elements lay typically 10% from the measured ones, and within 25% four times in five, though small ones can be far off."}, "notes": ["The gradients are for atoms at rest. Vzz is the tensor's principal value of largest size. A coupling is the size of eQVzz/h, for the isotope's tabulated quadrupole moment Q (Stone, IAEA, INDC(NDS)-0833, 2021). A site's number counts its element's sites in the structure's order.", "Spin–orbit coupling is left out, which can move the gradients at and beside In. In our tests it moved some heavy elements' by next to nothing, and Bi's in Bi₂Se₃ by over half.", "The remaining notes are on the crystal's structure and ground state.", "The gap in r²SCAN is typically 20 to 30% too narrow, by our tests."], "values": {"sites": {"In": {"Vzz_1e21_V_per_m2": -1.08, "asymmetry": 0.0, "Vzz_axis": "along c", "isotope": "115In", "quadrupole_coupling_size_MHz": 20.2, "highest_NQR_line_MHz": 3.37}, "Tc": {"Vzz_1e21_V_per_m2": -2.93, "asymmetry": 0.29, "isotope": "99Tc", "quadrupole_coupling_size_MHz": 9.14, "highest_NQR_line_MHz": 1.51}, "O1": {"Vzz_1e21_V_per_m2": -3.2, "asymmetry": 0.47, "isotope": "17O", "quadrupole_coupling_size_MHz": 1.98, "highest_NQR_line_MHz": 0.571}, "O2": {"Vzz_1e21_V_per_m2": 6.91, "asymmetry": 0.4, "isotope": "17O", "quadrupole_coupling_size_MHz": 4.27, "highest_NQR_line_MHz": 1.24}, "O3": {"Vzz_1e21_V_per_m2": -2.88, "asymmetry": 0.47, "isotope": "17O", "quadrupole_coupling_size_MHz": 1.78, "highest_NQR_line_MHz": 0.514}, "O4": {"Vzz_1e21_V_per_m2": 6.54, "asymmetry": 0.44, "isotope": "17O", "quadrupole_coupling_size_MHz": 4.05, "highest_NQR_line_MHz": 1.17}}}, "structure": {"cell": {"a": 8.722, "c": 28.859}, "sites": [["In", "6a", 0, 0, 0], ["Tc", "18b", -0.0005, 0.3034, 0.4105], ["O", "18b", 0.0535, 0.519, 0.5453], ["O", "18b", 0.0745, 0.2238, 0.0432], ["O", "18b", 0.0942, 0.5122, 0.4297], ["O", "18b", 0.1756, 0.4403, 0.1245]], "relaxed_in": "r²SCAN", "starting_structure": "a calculated one from the Alexandria database"}, "ground_state": {"method": "r²SCAN", "program": "dft", "energy_above_hull_meV_per_atom": 0, "magnetic_order": "none"}, "notes_on_the_results": {"notes": ["By Löwdin's projections, In's p orbital along the axis of Vzz holds 0.37 electrons, and the two across it 0.36 each on average. These counts move charge from anions to cations, so they compare only between sites with like neighbours, and to about 0.03 electron. In our tests an imbalance of under 0.2 electron followed the gradient poorly."]}, "run_times": {"this_property": ["r²SCAN single point with electric field gradients (32 atoms, 108 k-points): 11 s on 16 vCPUs (AMD EPYC).", "r²SCAN single point (32 atoms, 108 k-points): 14 s on 16 vCPUs (AMD EPYC).", "Together these used 6.7 vCPU-minutes."]}}